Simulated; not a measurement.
{"formula": "SrO", "space_group": "Fm-3m", "property": "the elastic constants, and the bulk, shear and Young's moduli", "method": {"name": "small strains, starting from the crystal as relaxed in revTPSS", "program": "VASP 6.6.1", "run_in": "revTPSS", "as_run": ["VASP strained the relaxed crystal, in revTPSS."], "in_general": "The cell is strained slightly along each independent direction, its atoms are relaxed, and the elastic constants are read from the stresses, in the ground state's own method and magnetic order. The moduli are Hill's means for a dense polycrystal at 0 K. They say how a perfect crystal gives at first, and nothing of when it yields or breaks. Our DFT code, VASP or ABINIT gives the forces and stresses, and our own scripts fit the constants to them. Outside our DFT code they also relax the atoms, and they correct VASP's stress for its cutoff."}, "notes": ["VASP strained the relaxed crystal, in revTPSS."], "values": {"bulk_modulus_in_GPa": 89, "shear_modulus_in_GPa": 57, "Young's_modulus_in_GPa": 141}, "structure": {"cell": {"a": 5.169}, "sites": [["Sr", "4a", 0, 0, 0], ["O", "4b", 0.5, 0.5, 0.5]], "relaxed_in": "revTPSS", "starting_structure": "a measured one from the Crystallography Open Database"}, "notes_on_the_results": {"notes": ["Elastic constants in GPa (atoms relaxed under strains of about 1%): C₁₁ = 175, C₁₂ = 45.9, C₄₄ = 52.7.", "A polycrystal, by Hill's mean: bulk modulus 89.1 GPa, shear modulus 57.2 GPa, Young's modulus 141 GPa, Poisson's ratio 0.24."]}, "run_times": {"this_calculation": ["The learned potential PET-OMat, finite-difference Hessian to precondition DFT's relaxation, 2 runs (2 atoms): 1 s each on 4 vCPUs (AMD EPYC).", "VASP, revTPSS relaxation in a fixed cell for the elastic constants, 2 runs (2 atoms, 8×8×8 k-mesh, 1 step): 33 to 37 s each on 4 vCPUs (AMD EPYC).", "Together these used 4.8 vCPU-minutes."]}}